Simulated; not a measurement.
{"fragment": "C", "formula": "C", "covered_by": "O*, 16 in the cell, or 10.9 a nm²", "face": "θ-CuAl₂(001)", "about": "Part of a network of reactions for the thermal atomic layer deposition of CuAl2 on itself. The slab was cut from the crystal at rev-vdW-DF2's lattice (a = 6.044, c = 4.870 Å), and is 7.1 Å thick, with its lowest 55% of atoms held and Al outermost. In rev-vdW-DF2 it had the lowest surface energy of 29 endings of 9 low-index faces that aren't polar, each in its smallest cell, at chemical potentials midway between those of the film's equilibria with its two neighbouring solids. In rev-vdW-DF2's tests of this slab with Cl, CO and an adatom, a finer k-mesh than the energies' moved an energy of adsorption by up to 0.07 eV (5.8%), a wider cell (where the site was the same) by 0.02 eV (1.8%), and more held layers by 0.10 eV (8.0%), where the percentages are of those energies' mean size. The film is taken to be this form of the crystal, though it may grow in another, or be amorphous.", "method": "Plane-wave PAW DFT in our DFT code. rev-vdW-DF2 made the structures and vibrations, from starts that learned potentials proposed, and r²SCAN+rVV10, optB88-vdW and RPBE are single points on those structures. optB88-vdW is close kin to rev-vdW-DF2, so their agreement shows little. RPBE has no dispersion, so it binds large fragments too weakly, to the slab and to each other. A star marks what is adsorbed. Energies are electronic, with no zero-point energy unless they say so. PET-MAD ran with D3 dispersion. The slab is Al64Cu24, with its lowest 48 atoms held, in a cell of 1.46 nm² by 22.5 Å, with a dipole correction. Its k-mesh is 3×3 for structures and 3×3 for energies, which are extrapolated from a Gaussian smearing of 0.2 eV. Each energy had a search for lower electronic states. rev-vdW-DF2's also tested for a magnet, and the other methods have spin only where it found one. In a bond or a structure the slab's atoms are marked (s) and the layer's (l), and z is from the slab's highest atom under the layer alone. Atoms count as bonded within 1.22 times the sum of their covalent radii plus 0.1 Å, and hollows of different stacking aren't told apart. Wavenumbers are with the slab held still, so by the reduced mass the stretch of a bond to one of its atoms is too low, by up to about half where that atom is much the lighter. The layer is held still too, so the stretch of a heavy atom's bond to one of its light atoms can be several times too low. The layer's copies are spectators, and whatever the equation names is added to them. Every structure has that same count, which stay whole on the slab but are arranged anew, and its energy is taken against the layer alone, as its own search arranged it, which needn't be the lowest way. What is added can squeeze the spectators into the rest of a small cell, which can cost more than on a wide face at this coverage. Only a metal atom that is added, bare or in a complex, may bond to spectators, and not if one of its ligands is their like. Any other bond to one counts as another species, and so as another step. Whether such a layer would form, or last at a process's temperature, isn't tested here.", "the_layer_alone_in_rev-vdW-DF2": {"copies_by_their_bonds": {"O to 3 Al": 11, "O to 2 Al": 4, "O to 2 Al and 1 Cu": 1}, "it_rebuilds_the_face": "It moves atoms of the slab by up to about 1.8 Å."}, "known_errors": ["Against 9 binding energies of H, O and small molecules on Ru, Rh and Ir, derived from measurements, the mean absolute error was 0.33 eV (29% of the mean size) in rev-vdW-DF2, 0.49 (43%) in r²SCAN+rVV10, 0.33 (29%) in optB88-vdW and 0.29 (25%) in RPBE. In rev-vdW-DF2, all of them were too strong. RPBE's error is mostly that of NH₃ and two alkanes, which it binds too weakly or not at all. In rev-vdW-DF2, 7 differences between them of over 0.2 eV (0.61 on average) were 25% off, and 100% had the right sign. So rev-vdW-DF2 missed our pass mark (0.2 eV and 25%, with differences under 50% off and 85% right in sign). Trends between faces are barely tested. No measured case had a halogen, a precursor or a large ligand, or was on Mo or a compound.", "That check is of clean faces. Among spectators only two values were checked, water's binding among O on Ru and CO's barrier to burning among O on Rh (with 0.44 of a layer, against the measured 0.5), and the mean absolute error was 0.18 eV (20% of the mean size) in rev-vdW-DF2, 0.33 (37%) in r²SCAN+rVV10, 0.18 (21%) in optB88-vdW and 0.27 (30%) in RPBE. These are too few for a pass.", "A lower arrangement may exist. A fragment that is no step's reactant has seldom had such a start.", "Of 161 random states and tops on covered faces, a search twice as long from another seed found one lower by over 0.1 eV for 29 (18%), by 1.12 eV at most, and only a higher one for 25. It found one for 1 of the 2 that had none.", "In 14 random cases with no spin in the narrower cells, VASP's r²SCAN+rVV10 gave the saddles' heights over their two ends within 0.008 eV of this program's on average (1.0% of their mean size), and 0.04 eV at worst."], "search": "The learned potential PET-MAD relaxed 56 starts, and then 32 changes to the lowest. Some were set aside, as it bonded to a spectator (6 starts); a spectator rose out of contact with the slab (3 starts); one of the slab's atoms left its site (1 start). Another learned potential relaxed the lowest again. DFT relaxed 5 of the proposed structures.", "reaction": "CH4(g) → C* + 2 H2(g)", "its_energy_eV": {"covered": {"rev-vdW-DF2": 1.65, "r²SCAN+rVV10": 1.58, "optB88-vdW": 1.43, "RPBE": 2.16, "range": "0.73 eV, 43% of their mean size (0.22 eV without RPBE)", "signs": "agree"}, "clean": {"rev-vdW-DF2": 1.94, "r²SCAN+rVV10": 2.2, "optB88-vdW": 1.83, "RPBE": 2.09}}, "rise_from_the_clean_face_eV": {"rev-vdW-DF2": -0.3, "r²SCAN+rVV10": -0.62, "optB88-vdW": -0.4, "RPBE": 0.07, "range": "0.69 eV, 199% of their mean size (0.32 eV without RPBE)", "signs": "differ, but only by RPBE's"}, "in_rev-vdW-DF2": {"bonded": "C to 3 Al and 1 Cu", "bonded_on_the_clean_face": "C to 4 Al and 1 Cu", "bonds_to_the_slab_Å": {"C1–Al(s)": [1.88, 1.93, 2.0], "C1–Cu(s)": [2.21]}, "bader_charge_e": -2.49, "work_function_eV": {"the_layer_alone": 4.5, "with_it": 4.39}, "wavenumbers_cm-1": "284 570 788", "to_the_nearest_spectators_Å": ["C1–O(l) 3.14", "C1–O(l) 3.16", "C1–O(l) 3.23"], "structure_Å": "C1 0.00 0.00 -0.52; Cu(s) -0.38 1.08 -2.41; Al(s) 0.89 -1.78 -0.71; Al(s) 1.30 1.34 -0.30; Al(s) -1.92 -0.09 -0.62; O(l) -0.33 -3.11 -0.21; O(l) -2.66 -1.70 -0.71; O(l) -2.88 1.44 -0.40"}, "notes_on_the_results": {"doubts": ["C*, with the layer, moves an atom of the slab by about 2.04 Å, so it doesn't simply lie on the face as that was cut."]}, "run_times": ["a search for a fragment's layers with the learned potential PET-MAD (120 atoms): 2,505 s on 16 vCPUs (AMD EPYC).", "anneals by molecular dynamics, and relaxations with a learned potential, and not DFT (104 atoms): 102 s on one shared H100.", "relaxations with a learned potential, and not DFT, 2 runs (104 to 105 atoms): 1 s each on one shared H100.", "rev-vdW-DF2 relaxation of a slab in our DFT code, 10 runs (104 to 105 atoms): 93 to 289 s each on 16 vCPUs (AMD EPYC, Intel Xeon).", "rev-vdW-DF2 single point on a slab in our DFT code, with a search for lower electronic states, 3 runs (104 to 105 atoms): 130 to 216 s each on 16 vCPUs (AMD EPYC, Intel Xeon).", "a search for a fragment's poses with the learned potential PET-MAD (89 atoms): 54 s on 16 vCPUs (AMD EPYC).", "a search for a fragment's poses among spectators with the learned potential PET-MAD (105 atoms): 593 s on 16 vCPUs (Intel Xeon).", "r²SCAN+rVV10 single point on a slab in our DFT code, with a search for lower electronic states, 2 runs (104 to 105 atoms): 105 to 146 s each on 16 vCPUs (AMD EPYC).", "optB88-vdW single point on a slab in our DFT code, with a search for lower electronic states, 2 runs (104 to 105 atoms): 37 to 127 s each on 16 vCPUs (AMD EPYC, Intel Xeon).", "RPBE single point on a slab in our DFT code, with a search for lower electronic states, 2 runs (104 to 105 atoms): 32 to 85 s each on 16 vCPUs (AMD EPYC, Intel Xeon).", "rev-vdW-DF2 force constants of an adsorbate by finite differences in our DFT code (105 atoms): 177 s on 16 vCPUs (AMD EPYC)."]}